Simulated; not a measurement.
{"compound": "Hf(C15H27NSi)(C5H5)(Me)", "formula": "C21H35HfNSi", "g_per_mol": 508.1, "ligands_with_charges_guessed_from_their_bond_lengths": {"C15H27NSi": "Cc1c(C)c(C)[c-]([Si](C)(C)[N-]C(C)(C)C)c1C, bound by 5 C and 1 N in the start", "C5H5": "c1cc[cH-]c1, bound by 5 C in the start", "Me": "[CH3-], bound by 1 C in the start"}, "crystal": "This packing is hypothetical. The start is the measured structure of Zr(C15H27NSi)(C5H5)(Me) (at 173 K, Jin et al., 2002, doi:10.1039/b201346k; COD 7114117), with its Zr replaced by Hf. A real crystal of the compound, if there is one, may pack or join in another way, which would probably make it less volatile. Some of its sites were disordered, and only one of each was kept. As it's used here, it's in Pna2_1 and is made of molecules, with 4 C21H35HfNSi in a primitive cell.", "method": "Plane-wave PAW DFT in VASP 6.6.1, at 520 eV, without spin–orbit coupling. rev-vdW-DF2 relaxed the crystal, with its cell and in its starting symmetry unless a mode at Γ proved clearly unstable, and the free molecule. r²SCAN-D4, r²SCAN+rVV10 and, in all but the dearest crystals, PBE0-D4 are single points on those structures. The compound is taken to stay this crystal and to evaporate whole: melting, other crystal forms, the loss of a ligand and decomposition weren't calculated, so a value doesn't show that it can be sublimed. Each molecule is in a cube that keeps it over 9 Å from its images, with a dipole correction. The crystal's k-mesh is 2×2×1 for its energies, in a primitive cell of 10.2×13.1×15.7 Å, and repeats over at least 10.5 Å for its relaxation. PBE0's exact exchange is cut off at 7 Å in both phases. No larger or smaller molecule was tried in the vapour. Its vibrations weren't calculated, so it has no vapour pressure, and the crystal's stability is untested.", "known_errors": ["In a check against measurements, rev-vdW-DF2 met our marks for enthalpies and temperatures, but missed our mark for changes between like compounds. They're mostly halides, carbonyls, cyclopentadienyls and β-diketonates, with no amide or alkoxide. Some vibrations, single points and gases' shapes were redone after its first scores.", "On 69 measured crystals the enthalpy's mean error was 13% in rev-vdW-DF2, 13% in r²SCAN-D4, 19% in r²SCAN+rVV10 and 11% in PBE0-D4, with biases of +8%, +3%, +17% and +3%. Part of that is the measurements', as two of one compound differ by 13% on average, in the 39 that have several. In rev-vdW-DF2 the change between 92 like pairs was off by 14 kJ/mol (81% of its mean size), with the right sign in 40 of the 53 changes of 10 kJ/mol or more.", "On 29, the kelvins at which a measured pressure is reached were off by 8%, 12%, 8% and 12%, in that order of methods, and the pressures by a mean 1.0, 1.6, 1.0 and 1.7 powers of ten. For the 16 metal-organics, hypothetical packings included, log10 of the calculated pressure over the measured one averaged +1.2, +1.9, +0.1 and +2.4, and 9 M(acac)3's entropies of sublimation were 12 to 20% too high, which r²SCAN+rVV10's high enthalpies offset.", "Hypothetical packings were off by 24% in 25 enthalpies and 15% in 6 temperatures, in rev-vdW-DF2. The worst temperature, ZrBr4's, was off by -44%.", "A second DFT program, our DFT code, repeated 44 early crystals' static energies on the same structures. It differed by a mean 1.5% in r²SCAN+rVV10, but was always lower in rev-vdW-DF2: by 4 to 7% for compounds with carbon, and by up to 18% for halides.", "In small crystals, 680 eV (six tested) or finer grids (five) moved the static energies by 0.6% at most. Another 3 Å on the least vacuum and the mesh's least repeat (eleven) moved them by up to 0.3%, or 2% in SbI3. A larger cell for the vibrations moved six crystals' entropies by up to 1.6%, and their lowest optical modes by up to 7%, but in 39 whose first cell had forces of over 0.04 eV/Å it moved the entropy by up to 6%, and in 17 of those a low mode by 10 to 58%. ", "For a random 30 early molecules of over 35 atoms, a longer search of the gas's shapes, from another seed, gained at most 0.6 kJ/mol (0.3% of the static energy). "], "spin": {"net_unpaired_electrons": "0", "about": "No other spin of the crystal's own molecule was calculated."}, "sublimation": [{"change": "Hf(C15H27NSi)(C5H5)(Me), crystal → Hf(C15H27NSi)(C5H5)(Me), gas", "static_energy_kJ_per_mol": {"rev-vdW-DF2": 127.6, "r²SCAN-D4": 106.9, "r²SCAN+rVV10": 128.3, "PBE0-D4": 102.8, "range": "25.5 kJ/mol, 22% of their mean size"}, "enthalpy_at_298_K_kJ_per_mol_guessed_as_2RT_less": {"rev-vdW-DF2": 122.7, "r²SCAN-D4": 102.0, "r²SCAN+rVV10": 123.3, "PBE0-D4": 97.8, "range": "25.5 kJ/mol, 23% of their mean size"}}], "parts_of_the_first_static_energy_kJ_per_mol": {"parting_the_rigid_molecules_in_rev-vdW-DF2": 131.6, "their_relaxing_in_the_gas_in_rev-vdW-DF2": -3.9, "the_D4_term_of_r²SCAN-D4": 77.2, "the_D4_term_of_PBE0-D4": 119.3}, "in_rev-vdW-DF2": {"mean_bonds_Å": {"relaxed_crystal": {"Hf–N": 2.123, "Hf–C": 2.505}, "gas": {"Hf–N": 2.12, "Hf–C": 2.509}}, "crystal": {"density_g_per_cm3": 1.616, "short_contacts_between_molecules_Å": {"C···H": 2.61, "C···C": 3.32, "H···H": 2.19}, "space_group": "Pna2_1", "hall_symbol": "P 2c -2n", "cell_Å_and_degrees": [15.66, 10.197, 13.077, 90.0, 90.0, 90.0], "fractional_sites": "Hf 0.0325 0.7336 0.1766; Si 0.1447 0.9769 0.1859; N 0.0352 0.9412 0.1890; C 0.9253 0.0695 0.0912; C 0.9012 0.0056 0.2756; C 0.0062 0.1769 0.2298; C 0.1521 0.4651 0.3000; C 0.1650 0.4662 0.0619; C 0.1829 0.7557 0.3808; C 0.1818 0.7650 0.9850; C 0.9682 0.0446 0.1954; C 0.1930 0.0660 0.2992; C 0.1837 0.0716 0.0707; C 0.9806 0.6825 0.3341; C 0.8829 0.7353 0.1015; C 0.9415 0.7490 0.0191; C 0.8934 0.6080 0.1432; C 0.9880 0.6305 0.0102; C 0.9585 0.5431 0.0875; C 0.1600 0.5861 0.2359; C 0.1624 0.5873 0.1266; C 0.1726 0.7168 0.2710; C 0.1728 0.7197 0.0938; C 0.1796 0.8017 0.1835; H 0.9739 0.0916 0.0326; H 0.8819 0.1547 0.0963; H 0.8874 0.9853 0.0654; H 0.8687 0.9134 0.2560; H 0.8523 0.0830 0.2833; H 0.9324 0.9916 0.3504; H 0.0533 0.2133 0.1738; H 0.0374 0.1690 0.3048; H 0.9552 0.2512 0.2360; H 0.2120 0.4077 0.2987; H 0.1010 0.4000 0.2719; H 0.1377 0.4877 0.3803; H 0.2292 0.4214 0.0654; H 0.1194 0.3912 0.0883; H 0.1511 0.4853 0.9808; H 0.2510 0.7738 0.3981; H 0.1608 0.6781 0.4328; H 0.1475 0.8454 0.3997; H 0.2460 0.8065 0.9720; H 0.1350 0.8413 0.9647; H 0.1737 0.6834 0.9309; H 0.1944 0.1728 0.2863; H 0.2598 0.0329 0.3086; H 0.1603 0.0482 0.3724; H 0.1832 0.1779 0.0859; H 0.1460 0.0544 0.0009; H 0.2504 0.0436 0.0542; H 0.9807 0.5754 0.3479; H 0.9137 0.7159 0.3419; H 0.0173 0.7280 0.3967; H 0.8363 0.8070 0.1270; H 0.9503 0.8356 0.9717; H 0.8581 0.5683 0.2078; H 0.0366 0.6096 0.9533; H 0.9816 0.4438 0.1010"}, "gas": {"Hf(C15H27NSi)(C5H5)(Me)": {"search": "The learned potential OrbMol-v2 relaxed 24 shaken starts, with any groups turned, and no other isomer tried. DFT relaxed the shape that it has in the crystal's start, and the potential's lowest. They ended within 0.3 kJ/mol.", "ligand_atoms_at_bonding_distance": "Hf has 11 C and 1 N", "dipole_D": 1.65, "structure_Å": "Hf -0.304 -0.473 0.222; Si 1.439 1.848 -0.688; N 1.109 0.996 0.808; C 0.666 2.390 2.839; C 1.951 0.220 3.004; C 2.977 2.203 1.951; C -0.020 -3.073 -2.376; C -2.608 -1.316 -2.589; C 2.466 -1.155 -1.846; C -1.823 1.738 -2.053; C 1.648 1.442 2.124; C 3.228 2.045 -1.268; C 0.713 3.591 -0.761; C 0.813 -2.358 0.811; C -1.530 -0.359 2.473; C -2.130 0.598 1.608; C -1.796 -1.648 1.952; C -2.770 -0.106 0.560; C -2.555 -1.497 0.766; C -0.078 -1.600 -2.113; C -1.262 -0.803 -2.174; C 1.026 -0.731 -1.887; C -0.894 0.557 -1.956; C 0.532 0.616 -1.769; H 0.443 3.261 2.203; H 1.102 2.758 3.783; H -0.281 1.891 3.078; H 1.056 -0.393 3.174; H 2.345 0.534 3.984; H 2.702 -0.420 2.514; H 2.841 3.137 1.383; H 3.723 1.581 1.435; H 3.383 2.477 2.938; H 0.039 -3.278 -3.459; H -0.914 -3.591 -1.995; H 0.855 -3.539 -1.901; H -2.697 -1.308 -3.690; H -2.769 -2.354 -2.263; H -3.436 -0.710 -2.194; H 3.019 -0.719 -2.694; H 2.561 -2.247 -1.915; H 2.971 -0.837 -0.922; H -1.488 2.425 -2.847; H -1.880 2.325 -1.124; H -2.845 1.420 -2.307; H 3.679 2.970 -0.878; H 3.221 2.115 -2.370; H 3.882 1.206 -0.993; H 1.346 4.290 -0.189; H -0.305 3.652 -0.350; H 0.685 3.956 -1.802; H 0.276 -3.279 0.520; H 0.951 -2.408 1.905; H 1.818 -2.410 0.360; H -0.986 -0.143 3.387; H -2.107 1.679 1.728; H -1.462 -2.590 2.378; H -3.335 0.346 -0.250; H -2.912 -2.303 0.128"}}}, "run_times": ["r²SCAN single point on a molecule, to choose its spin, in VASP (59 atoms): 107 s on 16 vCPUs (Intel Xeon).", "rev-vdW-DF2 relaxation of a crystal and its cell in VASP (236 atoms): 3,929 s on 32 vCPUs (AMD EPYC).", "single points on a crystal, up to r²SCAN+rVV10, in VASP (236 atoms): 467 s on 32 vCPUs (AMD EPYC).", "single points on a crystal, up to PBE0, in VASP (236 atoms): 3,510 s on 32 vCPUs (AMD EPYC).", "rev-vdW-DF2 single point on a molecule in its crystal's shape, in VASP (59 atoms): 156 s on 16 vCPUs (AMD EPYC).", "a search of a molecule's shapes, with the learned potential OrbMol-v2 (59 atoms): 242 s on 8 vCPUs (Intel Xeon).", "rev-vdW-DF2 relaxation of a molecule in VASP, 2 runs (59 atoms): 1,727 to 2,964 s each on 16 vCPUs (AMD EPYC).", "single points on a molecule, up to r²SCAN+rVV10, in VASP (59 atoms): 355 s on 16 vCPUs (AMD EPYC).", "single points on a molecule, up to PBE0, in VASP (59 atoms): 461 s on 16 vCPUs (AMD EPYC)."]}